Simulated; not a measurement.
{"pair": "Hf–Re", "atomic_numbers": [72, 75], "series": ["Short-range repulsion between Hf and another atom", "Short-range repulsion between Re and another atom"], "about": "The energy of two neutral atoms as they're pushed together, over that of the separate atoms in the same method. It sets how an ion scatters and slows in plasma etching, sputtering and implantation. Each value is that of the lowest electronic state found with the nuclei at rest. A real collision can be too fast to stay in that state, and can eject electrons, and in a solid the neighbours change the last few eV.", "method": "All-electron calculations in PySCF, spin-unrestricted, with scalar relativity (spin-free X2C), Gaussian nuclei, density fitting and no spin–orbit coupling. The basis is Dyall's uncontracted all-electron triple-zeta one, to which we added even-tempered diffuse functions, and d and f functions in its gaps. It has no counterpoise correction. Of the functionals, r²SCAN is the main one, and only ωB97M-V has a term for dispersion.", "search": "At each distance r²SCAN searched the spins and the numbers of filled σ, π, δ and φ orbitals, in the like double-zeta basis, with real orbitals and the symmetry C2v. It moved one electron at a time, tried the neighbouring distances' configurations and orbitals, and tried opposite spins on the two atoms. The other methods ranked up to twelve of its configurations within 2 eV of its lowest, in that basis. Its own lowest few and each of theirs were then run in the triple-zeta basis, where each method gives its lowest. They all start from r²SCAN's orbitals, so they can miss a state that it puts higher or lacks, as where Hartree–Fock would part the two spins further, or slide into another of the same symmetry. No solution's stability was tested, so one may be a saddle point, and too high. For each free atom, up to eight within 2 eV were run in every method. A d-block atom was also run from every high-spin filling of its s and d orbitals, and of their hybrids. Under about 100 eV, Hartree–Fock then made a like search of its own for the pair, and gives the lower of its two results. MP2 and CCSD(T) weren't run on that search's states.", "formulas": "ZBL, Kr–C and Molière aren't calculations of this pair. They're the general screened Coulomb formulas that simulators of sputtering and implantation use, with the last two on Firsov's screening length, as in SDTrimSP's manual (Mutzke et al., report IPP 2019-02).", "numerical_checks": "A sample of 89 pairs was searched again, about twice as widely. Atoms with open d shells are the hardest to search, and there is one such atom in 39 of those pairs, and two in 14. Of the sample's 1845 distances, the second search was over 0.05 eV lower at 5 (at worst by 0.08 eV, for Mg–La at 2.2 Å, or 4% of its energy of 2.11 eV), and the first at 4 (at worst by 0.12 eV, for Br–Zr at 2 Å, or 7.1% of its energy of -1.67 eV). At 24 test geometries of 12 pairs, a much finer grid, exact integrals on the same density, and dropping fewer nearly dependent functions each moved r²SCAN's repulsion by at most 0.004 eV, and at most 0.7%.", "lab_check": "This sort of pair hasn't been checked against measurements, which we have only for pairs of noble gases. Pairs of noble gases missed our check against 26 curves of 14 pairs, which were fitted to the scattering of fast beams between 1954 and 1974, and mostly come from one review (Leonas, Sov. Phys. Usp. 15, 266 (1973)). At the middles of those curves, from 0.4 to 78 eV, r²SCAN's closest approach is off by a mean 5.4% (the mark was 5%, the signed mean is +3.7% and the worst 13%), CCSD(T)'s by 5.4% and the ZBL formula's by 9.7%. In its changes between pairs, of a mean 0.61 Å, r²SCAN is off by 21% (the mark was a third), with the right sign in 219 of the 222 over 0.1 Å.", "doubts": ["All the methods lack spin–orbit coupling, which is strong in Hf and Re. In rough tests of six pairs with W, Pt, Pb or Bi (smeared r²SCAN without spin, in the double-zeta basis), it raised the repulsion by 8 to 48% at 2 to 5 eV, and moved it by up to 5% near 35 eV, and by at most 0.6% over 200 eV. So the last few eV are probably too low, and the free atom's spin needn't be the real one's."], "free_atoms_in_r²SCAN": {"Hf": {"spin": 2, "highest_filled_level_eV": -3.78}, "Re": {"spin": 5, "highest_filled_level_eV": -4.91}}, "energies_eV": [{"distance_Å": 0.45, "r²SCAN": 7148.5, "LDA": 7133.0, "PBE0": 7145.4, "ωB97M-V": 7149.5, "Hartree–Fock": 7154.1, "ZBL": 8452.2, "Kr–C": 6992.5, "Molière": 8947.0}, {"distance_Å": 0.5, "r²SCAN": 5023.6, "LDA": 5011.3, "PBE0": 5020.7, "ωB97M-V": 5024.3, "Hartree–Fock": 5024.2, "ZBL": 6058.6, "Kr–C": 4933.5, "Molière": 6492.9}, {"distance_Å": 0.6, "r²SCAN": 2545.4, "LDA": 2536.4, "PBE0": 2543.6, "ωB97M-V": 2545.8, "Hartree–Fock": 2545.2, "ZBL": 3282.0, "Kr–C": 2591.0, "Molière": 3527.9}, {"distance_Å": 0.7, "r²SCAN": 1363.9, "LDA": 1357.2, "PBE0": 1363.0, "ωB97M-V": 1364.7, "Hartree–Fock": 1365.0, "ZBL": 1874.9, "Kr–C": 1434.4, "Molière": 1974.4}, {"distance_Å": 0.8, "r²SCAN": 766.2, "LDA": 760.7, "PBE0": 765.9, "ωB97M-V": 767.4, "Hartree–Fock": 769.6, "ZBL": 1114.7, "Kr–C": 823.8, "Molière": 1128.4}, {"distance_Å": 0.9, "r²SCAN": 441.0, "LDA": 436.5, "PBE0": 441.1, "ωB97M-V": 442.5, "Hartree–Fock": 446.0, "ZBL": 684.6, "Kr–C": 485.6, "Molière": 655.2}, {"distance_Å": 1.0, "r²SCAN": 258.6, "LDA": 254.8, "PBE0": 259.1, "ωB97M-V": 260.2, "Hartree–Fock": 264.5, "ZBL": 432.1, "Kr–C": 291.6, "Molière": 385.2}, {"distance_Å": 1.1, "r²SCAN": 153.5, "LDA": 150.2, "PBE0": 154.0, "ωB97M-V": 155.1, "Hartree–Fock": 160.0, "ZBL": 279.5, "Kr–C": 177.6, "Molière": 228.8}, {"distance_Å": 1.2, "r²SCAN": 91.02, "LDA": 87.96, "PBE0": 91.61, "ωB97M-V": 92.67, "Hartree–Fock": 97.79, "ZBL": 184.8, "Kr–C": 109.3, "Molière": 137.0}, {"distance_Å": 1.3, "r²SCAN": 53.07, "LDA": 50.17, "PBE0": 53.65, "ωB97M-V": 54.72, "Hartree–Fock": 60.01, "ZBL": 124.6, "Kr–C": 67.88, "Molière": 82.61}, {"distance_Å": 1.4, "r²SCAN": 29.82, "LDA": 27.05, "PBE0": 30.4, "ωB97M-V": 31.48, "Hartree–Fock": 36.88, "ZBL": 85.56, "Kr–C": 42.42, "Molière": 50.11}, {"distance_Å": 1.5, "r²SCAN": 15.69, "LDA": 13.02, "PBE0": 16.27, "ωB97M-V": 17.39, "Hartree–Fock": 22.88, "ZBL": 59.68, "Kr–C": 26.67, "Molière": 30.55}, {"distance_Å": 1.6, "r²SCAN": 7.296, "LDA": 4.701, "PBE0": 7.882, "ωB97M-V": 9.059, "Hartree–Fock": 14.6, "ZBL": 42.22, "Kr–C": 16.84, "Molière": 18.71}, {"distance_Å": 1.8, "r²SCAN": -0.407, "LDA": -2.714, "PBE0": 0.243, "ωB97M-V": 1.415, "Hartree–Fock": 6.189, "ZBL": 21.9, "Kr–C": 6.797, "Molière": 7.098}, {"distance_Å": 2.0, "r²SCAN": -3.04, "LDA": -5.251, "PBE0": -2.376, "ωB97M-V": -1.31, "Hartree–Fock": 2.849, "ZBL": 11.79, "Kr–C": 2.778, "Molière": 2.726}], "closest_approach": {"about": "The turning point of a head-on collision with that energy in the centre-of-mass frame, by interpolating each method's energies.", "values": [{"energy_eV": 1, "distance_Å": {"r²SCAN": 1.743, "LDA": 1.674, "PBE0": 1.767, "ωB97M-V": 1.82, "ZBL": 2.875, "Kr–C": 2.231, "Molière": 2.212}, "formulas'_errors_in_%_of_r²SCAN's_distance": {"ZBL": 65.0, "Kr–C": 28.0, "Molière": 26.9}, "of_the_methods_but_Hartree–Fock": {"spread_in_%_of_r²SCAN's_distance": 8.4, "against_ZBL": "all stop the atoms closer together"}}, {"energy_eV": 3, "distance_Å": {"r²SCAN": 1.685, "LDA": 1.631, "PBE0": 1.701, "ωB97M-V": 1.738, "Hartree–Fock": 1.986, "ZBL": 2.474, "Kr–C": 1.983, "Molière": 1.98}, "formulas'_errors_in_%_of_r²SCAN's_distance": {"ZBL": 46.8, "Kr–C": 17.7, "Molière": 17.5}, "of_the_methods_but_Hartree–Fock": {"spread_in_%_of_r²SCAN's_distance": 6.4, "against_ZBL": "all stop the atoms closer together"}}, {"energy_eV": 10, "distance_Å": {"r²SCAN": 1.561, "LDA": 1.53, "PBE0": 1.569, "ωB97M-V": 1.586, "Hartree–Fock": 1.686, "ZBL": 2.055, "Kr–C": 1.715, "Molière": 1.729}, "formulas'_errors_in_%_of_r²SCAN's_distance": {"ZBL": 31.6, "Kr–C": 9.8, "Molière": 10.7}, "of_the_methods_but_Hartree–Fock": {"spread_in_%_of_r²SCAN's_distance": 3.5, "against_ZBL": "all stop the atoms closer together"}}, {"energy_eV": 30, "distance_Å": {"r²SCAN": 1.399, "LDA": 1.384, "PBE0": 1.402, "ωB97M-V": 1.408, "Hartree–Fock": 1.443, "ZBL": 1.702, "Kr–C": 1.475, "Molière": 1.504}, "formulas'_errors_in_%_of_r²SCAN's_distance": {"ZBL": 21.7, "Kr–C": 5.4, "Molière": 7.5}, "of_the_methods_but_Hartree–Fock": {"spread_in_%_of_r²SCAN's_distance": 1.7, "against_ZBL": "all stop the atoms closer together"}}, {"energy_eV": 100, "distance_Å": {"r²SCAN": 1.182, "LDA": 1.176, "PBE0": 1.183, "ωB97M-V": 1.185, "Hartree–Fock": 1.195, "ZBL": 1.358, "Kr–C": 1.219, "Molière": 1.262}, "formulas'_errors_in_%_of_r²SCAN's_distance": {"ZBL": 14.9, "Kr–C": 3.1, "Molière": 6.8}, "of_the_methods_but_Hartree–Fock": {"spread_in_%_of_r²SCAN's_distance": 0.8, "against_ZBL": "all stop the atoms closer together"}}, {"energy_eV": 300, "distance_Å": {"r²SCAN": 0.972, "LDA": 0.969, "PBE0": 0.972, "ωB97M-V": 0.973, "Hartree–Fock": 0.976, "ZBL": 1.083, "Kr–C": 0.994, "Molière": 1.048}, "formulas'_errors_in_%_of_r²SCAN's_distance": {"ZBL": 11.5, "Kr–C": 2.3, "Molière": 7.8}, "of_the_methods_but_Hartree–Fock": {"spread_in_%_of_r²SCAN's_distance": 0.4, "against_ZBL": "all stop the atoms closer together"}}, {"energy_eV": 1000, "distance_Å": {"r²SCAN": 0.753, "LDA": 0.752, "PBE0": 0.753, "ωB97M-V": 0.753, "Hartree–Fock": 0.753, "ZBL": 0.822, "Kr–C": 0.764, "Molière": 0.822}, "formulas'_errors_in_%_of_r²SCAN's_distance": {"ZBL": 9.1, "Kr–C": 1.5, "Molière": 9.2}, "of_the_methods_but_Hartree–Fock": {"spread_in_%_of_r²SCAN's_distance": 0.2, "against_ZBL": "all stop the atoms closer together"}}, {"energy_eV": 3000, "distance_Å": {"r²SCAN": 0.575, "LDA": 0.575, "PBE0": 0.575, "ωB97M-V": 0.575, "Hartree–Fock": 0.575, "ZBL": 0.615, "Kr–C": 0.576, "Molière": 0.627}, "formulas'_errors_in_%_of_r²SCAN's_distance": {"ZBL": 7.0, "Kr–C": 0.2, "Molière": 9.1}, "of_the_methods_but_Hartree–Fock": {"spread_in_%_of_r²SCAN's_distance": 0.1, "against_ZBL": "all stop the atoms closer together"}}]}, "momentum_transfer_cross_section": {"about": "The classical scattering integral of 1 − cos θ over the impact area, at that energy in the centre-of-mass frame, by our own quadrature. A calculated curve counts only where it's positive, so the pair's attraction is left out. The nuclear stopping is the energy that the moving atom loses to one at rest, integrated over the impact area, and so is that area times half its loss in a head-on collision. It's for the elements' mean masses, and leaves out electronic stopping.", "values": [{"energy_eV": 100, "area_Å²": {"r²SCAN": 4.92, "LDA": 4.86, "PBE0": 4.92, "ωB97M-V": 4.94, "ZBL": 6.61, "Kr–C": 5.22, "Molière": 5.53}, "formulas'_errors_in_%_of_r²SCAN's_area": {"ZBL": 34.5, "Kr–C": 6.2, "Molière": 12.6}, "nuclear_stopping": {"Hf on Re": {"energy_in_the_laboratory_eV": 196, "eV_Å²": {"r²SCAN": 481.0, "ZBL": 647.0}}, "Re on Hf": {"energy_in_the_laboratory_eV": 204, "eV_Å²": {"r²SCAN": 502.0, "ZBL": 675.0}}}}, {"energy_eV": 300, "area_Å²": {"r²SCAN": 3.4, "LDA": 3.39, "PBE0": 3.41, "ωB97M-V": 3.41, "ZBL": 4.27, "Kr–C": 3.55, "Molière": 3.89}, "formulas'_errors_in_%_of_r²SCAN's_area": {"ZBL": 25.5, "Kr–C": 4.4, "Molière": 14.3}, "nuclear_stopping": {"Hf on Re": {"energy_in_the_laboratory_eV": 588, "eV_Å²": {"r²SCAN": 1000.0, "ZBL": 1250.0}}, "Re on Hf": {"energy_in_the_laboratory_eV": 613, "eV_Å²": {"r²SCAN": 1040.0, "ZBL": 1310.0}}}}, {"energy_eV": 1000, "area_Å²": {"r²SCAN": 2.1, "LDA": 2.09, "PBE0": 2.1, "ωB97M-V": 2.1, "ZBL": 2.52, "Kr–C": 2.17, "Molière": 2.47}, "formulas'_errors_in_%_of_r²SCAN's_area": {"ZBL": 20.0, "Kr–C": 3.3, "Molière": 17.8}, "nuclear_stopping": {"Hf on Re": {"energy_in_the_laboratory_eV": 1959, "eV_Å²": {"r²SCAN": 2050.0, "ZBL": 2460.0}}, "Re on Hf": {"energy_in_the_laboratory_eV": 2043, "eV_Å²": {"r²SCAN": 2140.0, "ZBL": 2570.0}}}}, {"energy_eV": 3000, "area_Å²": {"r²SCAN": 1.25, "LDA": 1.25, "PBE0": 1.25, "ωB97M-V": 1.25, "ZBL": 1.46, "Kr–C": 1.27, "Molière": 1.5}, "formulas'_errors_in_%_of_r²SCAN's_area": {"ZBL": 16.2, "Kr–C": 1.6, "Molière": 19.6}, "nuclear_stopping": {"Hf on Re": {"energy_in_the_laboratory_eV": 5876, "eV_Å²": {"r²SCAN": 3680.0, "ZBL": 4280.0}}, "Re on Hf": {"energy_in_the_laboratory_eV": 6130, "eV_Å²": {"r²SCAN": 3840.0, "ZBL": 4460.0}}}}]}, "electronic_states": {"about": "In r²SCAN. The screening is the energy as a share of the bare nuclei's repulsion. The spin is the excess of electrons with one spin over those with the other, or 2S. Where S² is well over S(S + 1), the determinant mixes several spin states, and its spin needn't be the true ground state's. Other methods' spins are given where their lowest configuration's differs. A dipole is positive if the second atom's end is. The next configuration's energy is over the lowest's, and is given only where one that was run lies within 1 eV. It has to differ in its numbers of σ, π, δ or φ electrons, or of doubly filled orbitals.", "values": [{"distance_Å": 0.45, "screening": 0.0414, "electrons": "49 σ, 62 π, 28 δ, 8 φ", "spin": 1, "S²": 1.77, "highest_filled_level_eV": -3.27, "dipole_D": 0.34, "spin_in_other_methods": {"LDA": 3, "PBE0": 3, "ωB97M-V": 3, "Hartree–Fock": 3}, "next_configuration_eV": 0.4, "starts_tried": 16}, {"distance_Å": 0.5, "screening": 0.0323, "electrons": "49 σ, 62 π, 28 δ, 8 φ", "spin": 1, "S²": 1.76, "highest_filled_level_eV": -2.94, "dipole_D": -0.68, "spin_in_other_methods": {"LDA": 3, "PBE0": 3, "ωB97M-V": 3, "Hartree–Fock": 3}, "next_configuration_eV": 0.66, "starts_tried": 18}, {"distance_Å": 0.6, "screening": 0.0196, "electrons": "51 σ, 60 π, 28 δ, 8 φ", "spin": 1, "S²": 0.75, "highest_filled_level_eV": -1.75, "dipole_D": -2.26, "next_configuration_eV": 0.17, "starts_tried": 10}, {"distance_Å": 0.7, "screening": 0.0123, "electrons": "51 σ, 60 π, 28 δ, 8 φ", "spin": 1, "S²": 0.75, "highest_filled_level_eV": -1.84, "dipole_D": -5.15, "next_configuration_eV": 0.32, "starts_tried": 9}, {"distance_Å": 0.8, "screening": 0.00788, "electrons": "51 σ, 60 π, 28 δ, 8 φ", "spin": 1, "S²": 0.75, "highest_filled_level_eV": -2.38, "dipole_D": -3.02, "next_configuration_eV": 0.76, "starts_tried": 6}, {"distance_Å": 0.9, "screening": 0.0051, "electrons": "51 σ, 60 π, 28 δ, 8 φ", "spin": 1, "S²": 0.75, "highest_filled_level_eV": -2.63, "dipole_D": -2.43, "starts_tried": 6}, {"distance_Å": 1.0, "screening": 0.00333, "electrons": "51 σ, 60 π, 28 δ, 8 φ", "spin": 1, "S²": 0.75, "highest_filled_level_eV": -2.72, "dipole_D": -2.64, "starts_tried": 6}, {"distance_Å": 1.1, "screening": 0.00217, "electrons": "51 σ, 60 π, 28 δ, 8 φ", "spin": 1, "S²": 0.75, "highest_filled_level_eV": -2.8, "dipole_D": -2.81, "starts_tried": 6}, {"distance_Å": 1.2, "screening": 0.0014, "electrons": "51 σ, 60 π, 28 δ, 8 φ", "spin": 1, "S²": 0.75, "highest_filled_level_eV": -2.93, "dipole_D": -2.79, "starts_tried": 33}, {"distance_Å": 1.3, "screening": 0.000887, "electrons": "51 σ, 60 π, 28 δ, 8 φ", "spin": 1, "S²": 0.75, "highest_filled_level_eV": -3.13, "dipole_D": -2.6, "starts_tried": 33}, {"distance_Å": 1.4, "screening": 0.000537, "electrons": "51 σ, 60 π, 28 δ, 8 φ", "spin": 1, "S²": 0.75, "highest_filled_level_eV": -3.4, "dipole_D": -2.34, "starts_tried": 41}, {"distance_Å": 1.5, "screening": 0.000303, "electrons": "51 σ, 60 π, 28 δ, 8 φ", "spin": 1, "S²": 0.75, "highest_filled_level_eV": -3.74, "dipole_D": -2.14, "starts_tried": 45}, {"distance_Å": 1.6, "screening": 0.00015, "electrons": "51 σ, 60 π, 28 δ, 8 φ", "spin": 1, "S²": 0.75, "highest_filled_level_eV": -4.13, "dipole_D": -2.06, "starts_tried": 45}, {"distance_Å": 1.8, "screening": -9.42e-06, "electrons": "52 σ, 60 π, 27 δ, 8 φ", "spin": 1, "S²": 0.89, "highest_filled_level_eV": -4.2, "dipole_D": -1.52, "next_configuration_eV": 0.39, "starts_tried": 38}, {"distance_Å": 2.0, "screening": -7.82e-05, "electrons": "52 σ, 60 π, 27 δ, 8 φ", "spin": 1, "S²": 1.0, "highest_filled_level_eV": -3.71, "dipole_D": -1.95, "spin_in_other_methods": {"ωB97M-V": 3, "Hartree–Fock": 3}, "next_configuration_eV": 0.3, "starts_tried": 46}]}, "convergence_with_the_basis": [{"distance_Å": 0.6, "r²SCAN_eV": {"double_zeta": 2566.7, "triple_zeta": 2545.4, "quadruple_zeta": 2540.0}, "triple_over_quadruple_in_%": 0.2}, {"distance_Å": 1.0, "r²SCAN_eV": {"double_zeta": 264.5, "triple_zeta": 258.6, "quadruple_zeta": 255.6}, "triple_over_quadruple_in_%": 1.2}, {"distance_Å": 1.4, "r²SCAN_eV": {"double_zeta": 30.52, "triple_zeta": 29.82, "quadruple_zeta": 29.21}, "triple_over_quadruple_in_%": 2.1}, {"distance_Å": 1.6, "r²SCAN_eV": {"double_zeta": 7.667, "triple_zeta": 7.296, "quadruple_zeta": 7.049}, "triple_over_quadruple_in_%": 3.5}], "against_VASP": {"about": "How close VASP's PAW files can come. These are other runs than those above: r²SCAN without spin and with Fermi smearing of 0.3 eV, for the pair and its atoms, so that both codes treat spin and occupations alike. The values are free energies. VASP had its PBE-made files, a cubic box of 11 Å and the stated cutoff. Its error is against PySCF with all electrons, and includes those of its frozen cores, its overlapping spheres, its cutoff and its box, and that of PySCF's basis. The box's reached 3.5% in tests with Cs, at 3 eV. VASP's error is given as a percentage only where the all-electron repulsion is over 3 eV. A null is a run that didn't converge or finish, as VASP's may not where its spheres overlap far.", "values": [{"distance_Å": 1.2, "all_electrons_eV": 87.73, "VASP_eV": {"Hf and Re at 400 eV": 4.235, "Hf_pv and Re_pv at 400 eV": 91.1, "Hf_sv_GW and Re_sv_GW at 900 eV": 98.64}, "error_in_%": {"Hf and Re at 400 eV": -95.2, "Hf_pv and Re_pv at 400 eV": 3.8, "Hf_sv_GW and Re_sv_GW at 900 eV": 12.4}}, {"distance_Å": 1.3, "all_electrons_eV": 49.81, "VASP_eV": {"Hf and Re at 400 eV": -2.292, "Hf_pv and Re_pv at 400 eV": 54.26, "Hf_sv_GW and Re_sv_GW at 900 eV": 58.02}, "error_in_%": {"Hf and Re at 400 eV": -104.6, "Hf_pv and Re_pv at 400 eV": 8.9, "Hf_sv_GW and Re_sv_GW at 900 eV": 16.5}}, {"distance_Å": 1.4, "all_electrons_eV": 26.58, "VASP_eV": {"Hf and Re at 400 eV": -5.945, "Hf_pv and Re_pv at 400 eV": 29.98, "Hf_sv_GW and Re_sv_GW at 900 eV": 31.7}, "error_in_%": {"Hf and Re at 400 eV": -122.4, "Hf_pv and Re_pv at 400 eV": 12.8, "Hf_sv_GW and Re_sv_GW at 900 eV": 19.2}}, {"distance_Å": 1.5, "all_electrons_eV": 12.47, "VASP_eV": {"Hf and Re at 400 eV": -7.709, "Hf_pv and Re_pv at 400 eV": 14.52, "Hf_sv_GW and Re_sv_GW at 900 eV": 15.33}, "error_in_%": {"Hf and Re at 400 eV": -161.8, "Hf_pv and Re_pv at 400 eV": 16.5, "Hf_sv_GW and Re_sv_GW at 900 eV": 23.0}}, {"distance_Å": 1.6, "all_electrons_eV": 4.045, "VASP_eV": {"Hf and Re at 400 eV": -8.355, "Hf_pv and Re_pv at 400 eV": 5.061, "Hf_sv_GW and Re_sv_GW at 900 eV": 5.542}, "error_in_%": {"Hf and Re at 400 eV": -306.5, "Hf_pv and Re_pv at 400 eV": 25.1, "Hf_sv_GW and Re_sv_GW at 900 eV": 37.0}}, {"distance_Å": 1.8, "all_electrons_eV": -3.879, "VASP_eV": {"Hf and Re at 400 eV": -8.367, "Hf_pv and Re_pv at 400 eV": -3.815, "Hf_sv_GW and Re_sv_GW at 900 eV": -3.588}}, {"distance_Å": 2.0, "all_electrons_eV": -6.415, "VASP_eV": {"Hf and Re at 400 eV": -7.917, "Hf_pv and Re_pv at 400 eV": -6.471, "Hf_sv_GW and Re_sv_GW at 900 eV": -6.438}}, {"distance_Å": 2.2, "all_electrons_eV": -6.623, "VASP_eV": {"Hf and Re at 400 eV": -7.091, "Hf_pv and Re_pv at 400 eV": -6.642, "Hf_sv_GW and Re_sv_GW at 900 eV": -6.665}}, {"distance_Å": 2.4, "all_electrons_eV": -5.934, "VASP_eV": {"Hf and Re at 400 eV": -6.041, "Hf_pv and Re_pv at 400 eV": -5.923, "Hf_sv_GW and Re_sv_GW at 900 eV": -5.94}}]}, "notes_on_the_results": {"doubts": ["It has no MP2 or CCSD(T), since these atoms' levels have no common gap under which to freeze their cores and leave few enough electrons."]}, "run_times": ["a free atom's levels in PySCF, in r²SCAN and then Hartree–Fock, to choose its frozen core, 2 runs (1 atoms): 19 to 20 s each on 16 vCPUs (AMD EPYC).", "all-electron runs of a free atom in PySCF: a search of its configurations in r²SCAN, and then LDA, PBE0, ωB97M-V, Hartree–Fock, 2 runs (1 atoms): 170 to 513 s each on 16 vCPUs (AMD EPYC).", "all-electron runs of the pair at each distance in PySCF: a search of its configurations in r²SCAN, and then LDA, PBE0, ωB97M-V, Hartree–Fock (2 atoms): 19,144 s on 32 vCPUs (AMD EPYC).", "a search of the pair's configurations, in all-electron Hartree–Fock in PySCF (2 atoms): 14,319 s on 32 vCPUs (AMD EPYC).", "all-electron runs of a free atom in PySCF, from each high-spin filling of its s and d orbitals: r²SCAN, LDA, PBE0, ωB97M-V, Hartree–Fock, 2 runs (1 atoms): 168 to 257 s each on 16 vCPUs (Intel Xeon).", "a wider search of the pair's configurations, in all-electron r²SCAN in PySCF (2 atoms): 2,385 s on 32 vCPUs (AMD EPYC).", "all-electron r²SCAN single points without spin in PySCF, of the pair and its atoms (2 atoms): 1,557 s on 16 vCPUs (AMD EPYC)."]}